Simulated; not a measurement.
{"material": "I4/mmm In(101) on Pm-3m HoRh(110)", "family": "joints between two conductors", "design": {"substrate": "HoRh", "film": "In", "fit": 1}, "method": "One abrupt interface between two stoichiometric slabs in vacuum, at 0 K, with the film strained to the substrate. Indices are on the axes of each space group's standard setting. Each crystal was relaxed beforehand in r²SCAN+rVV10 in VASP. The learned potential PET-MAD ranked its faces and endings, and with D3 chose the arrangement, and but for magnetic metals and some other magnets set the film's thinning and inner displacements and each slab's far face, which DFT holds as they are. r²SCAN+rVV10 in our DFT code (PAW, 480 eV, dipole correction) relaxed up to 6 Å on each side of the interface, and the same atoms of each slab alone, for up to three pairs of endings. The values are those of the pair with the highest work of separation less the cost of its two cuts, which is the potential's less what the bare slabs gain in DFT.", "check_against_measurements": {"summary": "The works were compared with published values for 30 pairs. The 6 pairs of solid elements, whose values rest on estimated surface energies, were 0.27 J/m² off (root mean square), but the 24 of a metal on a carbide, nitride or boride, mostly measured as liquid drops and then raised by 28% (the median by which the solid metals' calculated surface energies exceed their liquids' measured surface tensions), were 1.3 J/m² too high on average, and their differences hardly beat predicting none (1.15 against 1.26 J/m²). The work functions of 41 faces, nearly all of elements, were 0.31 eV off, and 0.11 eV too low on average. Works between other compounds, and the distance, are unchecked. About a fifth of the library was added after this comparison: most of its magnets, ordered alloys and semimetals, every crystal of over 24 atoms, and those with Pr, Nd or a noble gas.", "properties": {"work of separation": {"bar": "missed, with an error in a change of 1.18 J/m², against a bar of 0.45 and 1.44 for predicting no change", "least_change_taken_as_resolved": "1.45 J/m²"}, "contact potential": {"bar": "missed, with an error in a change of 0.41 eV, against a bar of 0.30 and 0.82 for predicting no change", "least_change_taken_as_resolved": "0.45 eV"}}}, "warnings": ["The 4f electrons of Ho are held in the core, as for a trivalent atom, by pslibrary's PAW files with an added f projector that was set by agreement with VASP.", "Nothing tests how far the two crystals would react in time, or whether this interface could be grown. Other faces, endings or oxygen contents can give very different values."], "caution": "Some of these results are doubtful; see the notes after them.", "substrate": {"formula": "HoRh", "space_group": "Pm-3m", "face": "(110)", "cells_in_the_ending": 1, "outer_planes_before_relaxing": "HoRh, HoRh at 2.4 Å", "on_the_relaxed_bare_face": "each element's outermost atom lies at a depth of 0.0 Å for Ho and 0.3 Å for Rh", "bare_work_function_eV": 3.75}, "film": {"formula": "In", "space_group": "I4/mmm", "face": "(101)", "cells_in_the_ending": 1, "outer_planes_before_relaxing": "In, In at 2.7 Å", "note": "The lattice lengths are the unstrained crystal's, and the bare levels the strained film's.", "bare_work_function_eV": 4.0}, "fit": "10 cells of In(101) on 6 of HoRh(110), with [10-1] along [1-11], in 96.6 Å² and 110 atoms; the film is strained by +1.4% and +0.0% in the plane and −1.0% along its normal", "values": {"work_of_separation_J_per_m2": 2.0, "shortest_distance_across_A": 2.64, "contact_potential_eV": 0.25}, "standard_errors": {}, "definitions": {"work_of_separation_J_per_m2": "The energy to part the interface into two relaxed slabs, with the film still strained.", "shortest_distance_across_A": "The shortest distance between an atom of the substrate and one of the film.", "contact_potential_eV": "The film's work function less the substrate's, on the bare faces that join."}, "search": ["the learned potential PET-MAD, with D3's dispersion, relaxed 32 placings, and has a work of separation of 2.06 J/m² for this one", "HoRh ends, before relaxing and in one cell of its face, in HoRh, HoRh at 2.4 Å", "the potential has no spin, and was given Y in place of Ho"], "other_endings": [], "bonding": "shortest distance across 2.64 Å (In–Rh, the film's atom first); contacts within 1.17 times their covalent radii and 0.7 Å of both atoms' shortest: In–Rh 12.4 per nm² at 2.64–3.20 Å, In–Ho 17.6 per nm² at 3.14–3.49 Å", "structure": {"cell_A": [[3.374, 4.772, 0.0], [-13.497, 9.544, 0.0], [0.0, 0.0, 36.0]], "symbols": "Ho Rh Ho Rh Ho Rh Ho Rh Ho Rh Ho Rh Ho Rh Ho Rh Ho Rh Ho Rh Ho Rh Ho Rh Ho Rh Ho Rh Ho Rh Ho Rh Ho Rh Ho Rh Ho Rh Ho Rh Ho Rh Ho Rh Ho Rh Ho Rh Ho Rh Ho Rh Ho Rh Ho Rh Ho Rh Ho Rh In In In In In In In In In In In In In In In In In In In In In In In In In In In In In In In In In In In In In In In In In In In In In In In In In In", "substrate_atoms": 60, "positions_from_the_learned_potential_A": [[-10.12, 9.54, 6.58], [-8.43, 11.92, 6.84], [-10.12, 11.93, 9.07], [-8.44, 9.54, 8.98], [-10.12, 9.54, 11.48], [-8.44, 11.93, 11.48], [-10.12, 11.91, 13.92], [-8.45, 9.52, 13.9], [-10.09, 9.49, 16.36], [-8.47, 11.91, 16.46], [-3.37, 9.54, 6.58], [-5.06, 7.15, 6.84], [-6.75, 7.16, 9.07], [-5.06, 4.77, 8.98], [-6.75, 4.77, 11.48], [-5.06, 7.16, 11.48], [-6.71, 7.17, 13.87], [-5.04, 4.79, 13.96], [-6.78, 4.87, 16.34], [-5.01, 7.21, 16.51], [-6.75, 9.54, 6.58], [-8.43, 7.15, 6.84], [-6.75, 11.93, 9.07], [-5.06, 9.54, 8.98], [-6.75, 9.54, 11.48], [-8.44, 7.16, 11.48], [-6.79, 11.93, 13.87], [-5.05, 9.57, 13.9], [-6.75, 9.54, 16.3], [-8.45, 7.17, 16.04], [-3.37, 4.77, 6.58], [-1.68, 7.15, 6.84], [-3.37, 7.16, 9.07], [-1.69, 4.77, 8.98], [-3.37, 4.77, 11.48], [-1.69, 7.16, 11.48], [-3.38, 7.18, 13.94], [-1.69, 4.79, 13.96], [-3.37, 4.84, 16.43], [-1.6, 7.2, 16.2], [-10.12, 14.31, 6.58], [-11.81, 11.92, 6.84], [0.0, 2.38, 9.07], [-11.81, 9.54, 8.98], [0.0, 0.0, 11.48], [1.69, 2.39, 11.48], [-0.02, 2.38, 13.86], [-11.82, 9.54, 13.94], [-10.13, 14.27, 16.33], [1.61, 2.36, 16.18], [0.0, 4.77, 6.58], [-1.68, 2.38, 6.84], [0.0, 7.16, 9.07], [1.69, 4.77, 8.98], [0.0, 4.77, 11.48], [-1.69, 2.39, 11.48], [-3.37, 2.4, 13.89], [1.68, 4.75, 13.92], [0.01, 4.74, 16.37], [-1.69, 2.37, 16.2], [-3.71, 8.73, 29.42], [-5.64, 8.86, 26.74], [-7.91, 5.66, 24.14], [-3.65, 8.62, 21.53], [-2.89, 7.39, 18.58], [-6.75, 7.3, 29.42], [-8.68, 7.43, 26.74], [-7.57, 9.0, 24.14], [-6.75, 7.17, 21.48], [-5.47, 5.69, 19.05], [-6.41, 10.64, 29.42], [-8.34, 10.77, 26.74], [-10.61, 7.57, 24.14], [-6.42, 10.63, 21.56], [-5.42, 8.89, 19.06], [-9.45, 9.21, 29.42], [-11.38, 9.33, 26.74], [-10.27, 10.91, 24.14], [-9.4, 9.02, 21.47], [-8.44, 7.28, 18.69], [-9.11, 12.55, 29.42], [-11.04, 12.67, 26.74], [-13.31, 9.48, 24.14], [-9.35, 12.51, 21.58], [-8.12, 10.47, 19.01], [-12.15, 11.11, 29.42], [-0.58, 1.7, 26.74], [0.53, 3.27, 24.14], [-12.09, 10.96, 21.43], [-11.52, 8.89, 19.07], [1.69, 4.91, 29.42], [-0.24, 5.04, 26.74], [-2.51, 1.84, 24.14], [1.68, 4.78, 20.21], [-10.64, 11.95, 18.56], [-1.35, 3.48, 29.42], [-3.28, 3.61, 26.74], [-2.17, 5.18, 24.14], [-1.22, 2.91, 21.61], [-0.1, 2.21, 18.51], [-1.01, 6.82, 29.42], [-2.94, 6.95, 26.74], [-5.21, 3.75, 24.14], [-0.94, 6.84, 21.52], [-1.59, 4.75, 19.35], [-4.05, 5.39, 29.42], [-5.98, 5.52, 26.74], [-4.87, 7.09, 24.14], [-3.87, 5.29, 21.56], [-3.25, 2.38, 18.49]], "relaxed_positions_A": [[-10.12, 9.54, 6.58], [-8.43, 11.92, 6.84], [-10.12, 11.93, 9.07], [-8.44, 9.54, 8.98], [-10.12, 9.54, 11.48], [-8.44, 11.93, 11.48], [-10.13, 11.89, 13.87], [-8.45, 9.53, 13.88], [-10.09, 9.47, 16.32], [-8.48, 11.9, 16.3], [-3.37, 9.54, 6.58], [-5.06, 7.15, 6.84], [-6.75, 7.16, 9.07], [-5.06, 4.77, 8.98], [-6.75, 4.77, 11.48], [-5.06, 7.16, 11.48], [-6.7, 7.17, 13.83], [-5.03, 4.79, 13.92], [-6.77, 4.88, 16.26], [-4.98, 7.21, 16.36], [-6.75, 9.54, 6.58], [-8.43, 7.15, 6.84], [-6.75, 11.93, 9.07], [-5.06, 9.54, 8.98], [-6.75, 9.54, 11.48], [-8.44, 7.16, 11.48], [-6.79, 11.93, 13.83], [-5.05, 9.56, 13.87], [-6.74, 9.54, 16.24], [-8.45, 7.16, 15.97], [-3.37, 4.77, 6.58], [-1.68, 7.15, 6.84], [-3.37, 7.16, 9.07], [-1.69, 4.77, 8.98], [-3.37, 4.77, 11.48], [-1.69, 7.16, 11.48], [-3.36, 7.17, 13.9], [-1.68, 4.78, 13.92], [-3.36, 4.81, 16.35], [-1.56, 7.16, 16.15], [-10.12, 14.31, 6.58], [-11.81, 11.92, 6.84], [0.0, 2.38, 9.07], [-11.81, 9.54, 8.98], [0.0, 0.0, 11.48], [1.69, 2.39, 11.48], [-0.01, 2.38, 13.81], [-11.82, 9.52, 13.9], [-10.12, 14.27, 16.22], [1.59, 2.35, 16.13], [0.0, 4.77, 6.58], [-1.68, 2.38, 6.84], [0.0, 7.16, 9.07], [1.69, 4.77, 8.98], [0.0, 4.77, 11.48], [-1.69, 2.39, 11.48], [-3.36, 2.4, 13.84], [1.68, 4.75, 13.88], [0.02, 4.72, 16.28], [-1.68, 2.35, 16.15], [-3.83, 8.65, 29.5], [-5.76, 8.78, 26.81], [-8.03, 5.58, 24.21], [-3.7, 8.6, 21.57], [-2.89, 7.41, 18.48], [-6.87, 7.22, 29.5], [-8.8, 7.35, 26.81], [-7.69, 8.92, 24.21], [-6.81, 7.14, 21.47], [-5.45, 5.72, 18.99], [-6.53, 10.56, 29.5], [-8.46, 10.69, 26.81], [-10.73, 7.49, 24.21], [-6.47, 10.59, 21.6], [-5.38, 8.94, 19.02], [-9.57, 9.13, 29.5], [-11.5, 9.25, 26.81], [-10.39, 10.83, 24.21], [-9.43, 9.01, 21.48], [-8.32, 7.32, 18.6], [-9.23, 12.47, 29.5], [-11.16, 12.59, 26.81], [-13.43, 9.4, 24.21], [-9.35, 12.47, 21.6], [-8.1, 10.57, 18.93], [-12.27, 11.03, 29.5], [-0.7, 1.62, 26.81], [0.4, 3.2, 24.21], [-12.13, 10.99, 21.5], [-11.55, 9.0, 19.05], [1.56, 4.83, 29.5], [-0.37, 4.96, 26.81], [-2.63, 1.76, 24.21], [1.65, 4.75, 20.33], [-10.62, 12.03, 18.47], [-1.47, 3.4, 29.5], [-3.4, 3.53, 26.81], [-2.3, 5.1, 24.21], [-1.31, 2.91, 21.65], [-0.11, 2.17, 18.46], [-1.14, 6.74, 29.5], [-3.07, 6.87, 26.81], [-5.33, 3.67, 24.21], [-1.0, 6.91, 21.5], [-1.59, 4.75, 19.33], [-4.17, 5.31, 29.5], [-6.1, 5.44, 26.81], [-4.99, 7.01, 24.21], [-3.89, 5.32, 21.58], [-3.22, 2.33, 18.44]], "largest_force_eV_per_A": 0.026}, "notes_on_the_results": {"known_limit": "Where our DFT code holds a lanthanide's 4f shell in the core, it uses pslibrary's PAW files with an added f projector. That projector was set by agreement with VASP, so a repeat in VASP isn't wholly independent. ", "warnings": ["The joined cell has rearranged, moving an atom of In in In by 1.3 Å, and another search could end elsewhere.", "The calculated cell of In differs in shape from its measured one by over 5%, so the fit and the strains may not be the real crystal's."]}, "run_times": ["structure search with the learned potential PET-MAD and D3 (110 atoms): 97 s on 16 vCPUs (Intel Xeon).", "r²SCAN+rVV10 relaxation of a slab in our DFT code, 3 runs (50 to 110 atoms): 79 to 518 s each on 16 vCPUs (AMD EPYC).", "r²SCAN+rVV10 single point of a slab in our DFT code, 3 runs (50 to 110 atoms): 33 to 310 s each on 16 vCPUs (AMD EPYC)."]}